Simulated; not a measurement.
{"formula": "C6H6ClN", "space_group": "Pnma", "property": "electric field gradients and quadrupole couplings", "method": {"name": "r²SCAN+rVV10", "program": "dft", "known_error": "In our tests on 74 crystals, 83 quadrupole couplings of various elements lay typically 10% from the measured ones, and within 25% four times in five, though small ones can be far off."}, "notes": ["The gradients are for atoms at rest. Vzz is the tensor's principal value of largest size. A coupling is the size of eQVzz/h, for the isotope's tabulated quadrupole moment Q (Stone, IAEA, INDC(NDS)-0833, 2021). A site's number counts its element's sites in the structure's order.", "Our tests had no ²H, and no ¹⁴N in a molecule. Where water or a CH₃, NH₃ or NH₄ group turns, a measured coupling is an average, and can be far smaller.", "The remaining notes are on the crystal's structure and ground state.", "In a crystal of molecules, the gap in r²SCAN+rVV10 was typically 35 to 45% narrower than by G₀W₀ in our tests."], "caution": "Some of these results are doubtful; see the notes after them.", "structure": {"cell": {"a": 8.47, "b": 7.112, "c": 9.053}, "sites": [["C", "4c", 0.1181, 0.25, 0.1059], ["C", "4c", 0.3731, 0.25, 0.9106], ["C", "8d", 0.1836, 0.0804, 0.0554], ["C", "8d", 0.1898, 0.5801, 0.4581], ["H", "8d", 0.0664, 0.6307, 0.7814], ["H", "8d", 0.1346, 0.552, 0.093], ["H", "8d", 0.1393, 0.0516, 0.4204], ["N", "4c", -0.0028, 0.25, 0.2078], ["Cl", "4c", 0.0363, 0.25, 0.707]], "relaxed_in": "r²SCAN+rVV10", "starting_structure": "a measured one from the Crystallography Open Database"}, "values": {"sites": {"C1": {"Vzz_1e21_V_per_m2": -2.81, "asymmetry": 0.81}, "C2": {"Vzz_1e21_V_per_m2": 3.6, "asymmetry": 0.76}, "C3": {"Vzz_1e21_V_per_m2": 1.84, "asymmetry": 0.19}, "C4": {"Vzz_1e21_V_per_m2": 2.67, "asymmetry": 0.19}, "H1": {"Vzz_1e21_V_per_m2": 3.71, "asymmetry": 0.17, "isotope": "2H", "quadrupole_coupling_size_MHz": 0.256, "highest_NQR_line_MHz": 0.203}, "H2": {"Vzz_1e21_V_per_m2": 2.86, "asymmetry": 0.09, "isotope": "2H", "quadrupole_coupling_size_MHz": 0.197, "highest_NQR_line_MHz": 0.152}, "H3": {"Vzz_1e21_V_per_m2": 2.81, "asymmetry": 0.07, "isotope": "2H", "quadrupole_coupling_size_MHz": 0.194, "highest_NQR_line_MHz": 0.149}, "N": {"Vzz_1e21_V_per_m2": -9.18, "asymmetry": 0.19, "isotope": "14N", "quadrupole_coupling_size_MHz": 4.54, "highest_NQR_line_MHz": 3.62}, "Cl": {"Vzz_1e21_V_per_m2": 34.0, "asymmetry": 0.07, "Vzz_axis": "towards a neighbouring C", "isotope": "35Cl", "quadrupole_coupling_size_MHz": 67.2, "highest_NQR_line_MHz": 33.6}}}, "ground_state": {"method": "r²SCAN+rVV10", "program": "dft", "energy_above_hull_meV_per_atom": 252, "magnetic_order": "none"}, "notes_on_the_results": {"notes": ["Among the atoms of Cl, Vzz lies along 2 different directions.", "By Löwdin's projections, Cl's p orbital along the axis of Vzz holds 1.29 electrons, and the two across it 1.93 each on average. These counts move charge from anions to cations, so they compare only between sites with like neighbours, and to about 0.03 electron. In our tests such counts followed large changes of a gradient, but not always those of about 10%.", "Where the asymmetry is near 1, Vzz's sign and axis say little.", "The remaining notes are on the crystal's structure and ground state.", "Learned potentials relaxed some other structures of this formula and put them higher, and DFT didn't calculate them, so one may still be lower."]}, "run_times": {"this_property": ["r²SCAN+rVV10 single point with electric field gradients (56 atoms, 72 k-points): 11 s on 16 vCPUs (Intel Xeon).", "r²SCAN+rVV10 single point (56 atoms, 72 k-points): 11 s on 16 vCPUs (AMD EPYC).", "Together these used 5.9 vCPU-minutes."]}}